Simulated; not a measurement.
{"formula": "Ba3Pd3Ga8", "space_group": "Immm", "property": "optical response and colour of a metal", "method": {"name": "r²SCAN", "program": "dft", "known_error": "In our tests on 21 metals, its reflectance near 633 nm missed the measured one by 4 percentage points in the median, but by 19 to 28 in copper, TiN and AuAl₂, and in an earlier test by 38 in VN."}, "notes": ["The spectrum is that of independent particles, without local fields or spin–orbit coupling. The free electrons' damping isn't calculated, but taken as 0.1 eV. The transitions between bands are smeared by 0.1 eV, and their lifetimes, which would smooth peaks and dips, are left out.", "A reflectance is a flat surface's at normal incidence, and the colour is that of its mirror reflection in daylight. They and ε are means over polarisations. The film is free-standing and has that mean ε, and the sunlight is AM1.5G. The sphere is far smaller than the wavelength, and a value for a range is a mean over photon energy.", "The lowest plasmon is taken as the first energy at which ε₁ rises through zero with an ε₂ under 2, or under 5 if that zero is sharp. The strongest peak of energy loss can lie far higher. Over 8 eV ε₁ often grazes zero, so the plasmon can be many eV wide, and another zero could have counted. Its energy hasn't been tested against measurement."], "values": {"unscreened_plasma_energy_of_free_electrons_eV": 3.26, "least_unscreened_plasma_energy_over_polarisations_eV": 2.87, "polarisation_of_plasmon_and_onset": "along a", "lowest_plasmon_eV": 11.46, "interband_onset_eV": null, "reflectance_percent": {"450 nm": 52, "550 nm": 57, "633 nm": 57, "650 nm": 56}, "permittivity_at_633_nm": {"ε1": -0.78, "ε2": 24}, "interband_ε2": {"0.5 eV": 41, "0.75 eV": 30, "1 eV": 26, "1.25 eV": 23, "1.5 eV": 26, "2 eV": 23, "3 eV": 13, "5 eV": 6.0}, "plasmonic_quality_−ε1/ε2_at_633_nm": 0.03, "colour_CIELAB": {"L*": 80, "a*": 0, "b*": 4, "C*": 4}, "sunlight_absorbed_by_an_opaque_piece_percent": 44, "daylight_through_a_10_nm_film_percent": 23, "width_of_hyperbolic_range_eV": 0.0, "absorption_of_a_small_sphere_in_water_um2_per_um3": {"400 to 700 nm": 17, "700 to 1350 nm": 5.2}, "mean_interband_ε2_from_800_to_2500_nm": 28}, "structure": {"cell": {"a": 4.41, "b": 11.377, "c": 12.595}, "sites": [["Ba", "2a", 0, 0, 0], ["Ba", "4i", 0, 0, 0.314], ["Pd", "2d", 0.5, 0, 0.5], ["Pd", "4h", 0, 0.2407, 0.5], ["Ga", "8l", 0, 0.293, 0.1091], ["Ga", "8l", 0, 0.3266, 0.3162]], "relaxed_in": "r²SCAN", "starting_structure": "a calculated one from the Alexandria database"}, "ground_state": {"method": "r²SCAN", "program": "dft", "energy_above_hull_meV_per_atom": 63, "magnetic_order": "none"}, "notes_on_the_results": {"notes": ["The free electrons' plasma energy is 3.26 eV (3.5 along a, 2.9 along b and 3.4 along c). The plasmon is given for light polarised along a, where the crystal conducts best. That polarisation's ε₁ first rises through zero at 0.68 eV, but with an ε₂ of 22 that is too damped to count as a plasmon. The lowest zero that is sharp, or has little loss, is the plasmon at 11.46 eV.", "For light polarised along a, the ε₂ of the transitions between bands is already over 1 at 0.3 eV, the lowest energy that is looked at, so no onset is given. A clear window, in which it stays under 1 just above the plasmon, is looked for only where the plasmon lies under 5 eV.", "At 633 nm, by axis, ε is 0.75 + 28i along a, 0.51 + 17i along b and −3.6 + 27i along c. Depending on the polarisation, it reflects 59% along a, 51% along b and 61% along c, a contrast of 10 points.", "The absorption of a small sphere of it in water has no strong, clear peak between 0.5 and 5 eV, but rises to 82 μm² per μm³ by 5 eV. The sphere's plasmon needs ε₁ near −3.5 and a small ε₂.", "From 3.62 eV to 4.15 eV, ε₁ is negative for one polarisation and positive for another, and that is the widest of several such stretches. But to count as hyperbolic it has to be larger in size than ε₂ in both, and no such range is 0.05 eV wide. Within that stretch it comes nearest at 4.00 eV, where ε is −2.4 + 8.7i along a, 0.49 + 7.5i along b and −4.9 + 7.4i along c."]}, "run_times": {"this_property": ["r²SCAN single point with independent-particle optics (14 atoms, 192 k-points, 215 bands, k·p interpolation between the k-points): 3.2 min on 4 vCPUs (AMD EPYC)."]}}